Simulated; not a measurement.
{"formula": "Sr4BiO7", "space_group": "P2_1", "property": "magnetic ordering temperature, exchange couplings and magnons", "method": {"name": "r²SCAN fit to collinear orders' energies, with a classical Monte Carlo", "program": "The DFT code and UppASD 6.0.2", "known_error": "Our tests had too few crystals with such spins to give its error."}, "notes": ["These values belong to the calculated collinear order, which may well not be the real one, and another order would have others.", "The couplings are from the energies of collinear orders, with the relaxed crystal held. 21 runs were made, in cells of up to 48 atoms. The k-meshes have 12 to 24 points.", "The Curie–Weiss temperature is much rougher than an ordering temperature, and can have the wrong sign where couplings compete.", "With the same couplings, quantum spins S would have mean-field and Curie–Weiss temperatures (S + 1)/S times as large as these classical ones.", "An element's sites are numbered as they come in the structure.", "The values leave out spin–orbit coupling.", "The remaining notes are on the crystal's structure and ground state.", "Where the moments lie on non-metals, the gap in r²SCAN can be far narrower than a hybrid functional's.", "r²SCAN can choose the wrong magnetic order, or give one to a crystal that really has none."], "caution": "Some of these results are doubtful; see the notes after them.", "structure": {"cell": {"a": 7.071, "b": 6.047, "c": 9.21, "beta": 99.97}, "sites": [["Sr", "2a", -0.0003, 0, 0.3805], ["Sr", "2a", 0.1154, 0.5428, 0.0794], ["Sr", "2a", 0.4023, 0.4968, 0.4404], ["Sr", "2a", 0.4898, 0.4914, 0.871], ["Bi", "2a", 0.2436, 0.003, 0.7525], ["O", "2a", 0.048, 0.4389, 0.3351], ["O", "2a", 0.166, 0.2999, 0.8628], ["O", "2a", 0.2151, 0.8383, 0.9449], ["O", "2a", 0.2645, 0.1896, 0.5664], ["O", "2a", 0.3187, 0.8845, 0.3212], ["O", "2a", 0.3231, 0.7135, 0.6492], ["O", "2a", 0.4617, 0.5513, 0.16]], "relaxed_in": "r²SCAN", "starting_structure": "a calculated one from the Alexandria database"}, "values": {"curie_temperature_K": null}, "ground_state": {"method": "r²SCAN", "program": "dft", "energy_above_hull_meV_per_atom": 52, "magnetic_order": "ferromagnetic", "kind_of_order_is_decided_in_this_method": false}, "notes_on_the_results": {"notes": ["The fit is too poor for any of the figures below to be given as a value. Such a misfit comes from couplings of more than two spins, from orbitals that are filled differently in different orders, or from longer couplings than could be fitted.", "No d or f shell in it has a moment of over 0.25 μB, so the model takes the atoms with the largest moments for its spins. Such moments needn't act as rigid spins, so its temperatures may be far off.", "They are fitted to E = −Σ J e·e over pairs of unit vectors, so a positive J favours parallel spins. There are 7 couplings, out to 9.2 Å, which take in those of longer bonds. Of the couplings, 3 are too small to tell from none, and taken as none. The fit misses the energies by 0.02 meV per spin, where those energies span 0.35 meV per spin. The spins are O5 1.0 μB, by the orders' net moments.", "The chief couplings in meV, each with the first atom's number of such neighbours: O5–O5 +0.06 (2 at 4.86 Å), +0.03 (2 at 6.05 Å), +0.03 (2 at 6.74 Å), +0.07 (2 at 7.48 Å).", "All of one atom's couplings add up to: O5 +0.37 meV.", "In the model this order is stable against every small turn, so no spiral, canting or other order lies lower.", "In a classical Monte Carlo (UppASD) it orders at 1.0 K, against 1.4 K in mean field. The Curie–Weiss temperature is +1.4 K.", "Magnons, by UppASD's linear spin-wave theory without anisotropy: their band is 1.3 meV wide, and the stiffness D of ħω = Dq² is 4.0 meV Å², the geometric mean of three principal values that run from 1.6 to 8.1. That is an exchange stiffness A of 0.01 pJ/m.", "The remaining notes are on the crystal's structure and ground state.", "The magnetic order is undecided, since the lowest states are too close to rank with confidence."]}, "run_times": {"this_property": ["r²SCAN single point, 20 runs (spin-polarised): from 14 s (24 atoms, 24 k-points) to 54 s (48 atoms, 12 k-points) on 16 vCPUs, summing to 9.2 min.", "r²SCAN single point (24 atoms, 24 k-points, spin-polarised): 35 s on 4 vCPUs (AMD EPYC).", "UppASD, classical Heisenberg Monte Carlo temperature scan with the model's ground state and spin waves (2 spins and 8 couplings per cell, supercells of some thousands of spins): 18 s on 16 vCPUs (AMD EPYC).", "Together these used 2.6 vCPU-hours."]}}